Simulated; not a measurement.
{"formula": "Ti2Ru3As2", "space_group": "R3m", "property": "point defect", "of": {"defect": "S on As's site", "site": ["As", "3a", 0, 0, 0.7403]}, "method": {"name": "r²SCAN supercell at one k-point, searched from several starting structures in PBEsol, corrected for its size, and set against HSE06's band edges", "program": "VASP 6.6.1, with our DFT code for the band edges and the permittivity, and pydefect 0.10.1 for the correction"}, "notes": ["Charges from +1 to −1 were calculated, in a supercell of 77 atoms whose images lie 11.1 Å apart. There, at one mean-value k-point, away from Γ, VASP relaxed twelve defect structures with PBEsol, and then, with r²SCAN, the best at each charge that the defect held. A relaxation stops, often at its first step in the second functional, once it is predicted to gain under 4 meV more in the first or 8 meV in the second, and that gain is counted. One that runs out of steps may have up to 50 meV left. The size correction (after Kumagai and Oba) uses a static permittivity of 49 to 54 by axis. Of two sites it is on the one that is lowest at a charge of +1, by 0.21 eV in PBEsol. Its other charges were started only there, and on another site its levels may differ.", "Only the nearest neighbours are listed, so longer bonds may be left out."], "values": {"host_band_gap_eV": 0.89, "stable_charges": [1, -1], "transition_levels": [{"charges": "+1/-1", "above_valence_band_eV": 0.68, "below_conduction_band_eV": 0.21}], "formation_energy_with_fermi_level_at_valence_band_top_eV": {"+1": 1.68, "-1": 3.04}, "formation_energy_with_fermi_level_in_mid_gap_eV": 2.12, "growth_for_these_energies": {"favours_the_defect": "most", "chemical_potentials_from_elements_at_0_K_eV": {"S": -1.65, "As": -0.8}, "in_equilibrium_with": ["the phases into which the crystal would decompose, in its place", "elemental Ru", "solid TiRu from the Materials Project", "solid Ti₅Ru₆As₆ from our own calculations", "solid Ti₃S₄ (structure by analogy)"]}}, "structure": {"cell": {"a": 4.211, "c": 20.565}, "sites": [["Ti", "3a", 0, 0, 0], ["Ti", "3a", 0, 0, 0.4889], ["Ru", "3a", 0, 0, 0.1227], ["Ru", "3a", 0, 0, 0.6173], ["Ru", "3a", 0, 0, 0.8719], ["As", "3a", 0, 0, 0.2523], ["As", "3a", 0, 0, 0.7403]], "relaxed_in": "r²SCAN", "starting_structure": "a calculated one from the Open Quantum Materials Database"}, "ground_state": {"method": "r²SCAN", "program": "our DFT code", "energy_above_hull_meV_per_atom": 29, "magnetic_order": "none"}, "notes_on_the_results": {"notes": ["Aligned by the mean electrostatic potential, HSE06's valence-band top lies 0.17 eV below r²SCAN's, and its conduction-band bottom 0.15 eV above r²SCAN's, whose gap is 0.56 eV with the supercell's settings. Unless it is said below, a deep level stays put while those edges move, so its depth changes by that edge's shift.", "The level (+1/−1) takes more than one electron at once (negative U), and there the charge 0 lies 0.21 eV higher by a hydrogen-like estimate.", "At a charge of +1, it has 5 Ru at 2.43 to 2.81 Å and 6 Ti at 2.82 to 2.99 Å, where As had 5 Ru at 2.53 to 2.71 Å and 6 Ti at 2.86 to 2.96 Å. At a charge of −1, it has 3 Ru at 2.38 to 2.60 Å and 5 Ti at 2.58 to 3.15 Å, where As had 5 Ru at 2.53 to 2.71 Å and 6 Ti at 2.86 to 2.96 Å (of which 1 Ti is now 3.19 Å away and 2 Ru are now 2.97 to 3.14 Å away), and lies 0.3 Å off the site.", "These energies put the crystal 29 meV per atom above its competing phases of other formulas, which is within the functional's error, so it is taken as level with them, which narrows the chemical potentials' range or fixes them.", "The remaining notes are on the crystal's structure and ground state.", "At its size, the gap in r²SCAN is typically 20 to 40% too narrow, by our tests, and can be under half the real one."], "on_the_method": {"known_error": "Twenty donors' levels were 0.15 eV from measured ones on average, but the seven deeper than 0.1 eV were 0.4 off and the worst 1.4; formation energies were 0.5 eV off for Schottky and Frenkel pairs, nearly all in halides, and a like calculation of neutral oxygen vacancies was 0.8 eV off."}}, "run_times": {"this_property": ["Our DFT code, r²SCAN single point (7 atoms, 108 k-points): 7 s on 4 vCPUs (Intel Xeon).", "Our DFT code, HSE06 single point with band energies (7 atoms, 196 k-points, bands at 2 k-points): 60 s on 16 vCPUs (Intel Xeon).", "Our DFT code, r²SCAN single point with band energies (7 atoms, 196 k-points, bands at 4 k-points): 10 s on 4 vCPUs (Intel Xeon).", "Our DFT code, r²SCAN DFPT Γ-point phonons, permittivity and Born charges with their ground state (7 atoms, 392 k-points, further k-points of its own for the field's response): 32 s on 16 vCPUs (AMD EPYC).", "pydefect, finite-size charge corrections, 11 runs: 1 to 3 s each on 4 vCPUs (AMD EPYC), summing to 26 s.", "Its runs, timed or not, include those on the perfect crystal, and any on an element, but not those behind its hull of competing phases."]}}